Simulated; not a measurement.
{"formula": "Ba3Cr2TaO9", "space_group": "Ama2", "property": "Bader charges", "method": {"name": "r²SCAN+U (U = 1 eV on Cr), with Bader's analysis of the density", "program": "our DFT code", "known_error": "In our tests on over 100 crystals, our DFT code's and VASP's mean charges of an element differed by 0.01 e in the median, and by about 0.3 e at most, in perchlorates, where our DFT code's match a calculation with all the electrons."}, "notes": ["Sites are numbered by element in the order of the structure's list, and are given only where an element's atoms differ by 0.05 e or more.", "A Bader charge is not an oxidation state: in a salt it's usually smaller, and in an alloy it also counts how the atoms share the space.", "Our own script averages the atoms' charges, and gives any maximum of the density on a bond between two like atoms of a non-metal or metalloid to those atoms.", "The values leave out spin–orbit coupling.", "The remaining notes are on the crystal's structure and ground state.", "The crystal's structure is within 0.1 Å of space group P6_3/mmc.", "r²SCAN+U can choose the wrong magnetic order, or give one to a crystal that really has none.", "With a U, an order of the d orbitals can distort a crystal far more than it really does."], "structure": {"cell": {"a": 14.053, "b": 9.918, "c": 5.709}, "sites": [["Ba", "4b", 0.25, 0.0013, 0], ["Ba", "8c", 0.0973, 0.1668, 0.4973], ["Cr", "8c", 0.1584, 0.3341, 0.9995], ["Ta", "4a", 0, 0, 0.9986], ["O", "4b", 0.25, 0.2592, 0.2201], ["O", "4b", 0.25, 0.2621, 0.7822], ["O", "4b", 0.25, 0.4814, 0.997], ["O", "8c", 0.0808, 0.1648, 0.9961], ["O", "8c", 0.0807, 0.4169, 0.2464], ["O", "8c", 0.0808, 0.4177, 0.7435]], "relaxed_in": "r²SCAN+U (U = 1 eV on Cr)", "starting_structure": "a guess, made by putting other elements into another crystal's structure, and relaxing or resizing it with learned potentials"}, "values": {"mean_charges_e": {"Ba": 1.6, "Cr": 1.94, "Ta": 2.96, "O": -1.29}, "charges_of_unlike_sites_e": {"O1": -1.24, "O2": -1.19, "O3": -1.24, "O4": -1.33, "O5": -1.32, "O6": -1.33}, "mean_basin_volumes_Å3": {"Ba": 21.3, "Cr": 7.2, "Ta": 8.9, "O": 12.4}}, "ground_state": {"method": "r²SCAN+U", "program": "our DFT code", "energy_above_hull_meV_per_atom": 13, "magnetic_order": "antiferromagnetic"}, "notes_on_the_results": {"notes": ["The remaining notes are on the crystal's structure and ground state.", "The crystal's relaxation began in space group P6_3/mmc with 30 atoms in the primitive cell, and didn't keep that symmetry.", "In our tests on oxides of tetravalent or pentavalent Cr, so narrow a gap in r²SCAN with a U was typically a quarter of HSE06's. So it may be several times too narrow, though the only one that we could set against measurement was too wide."]}, "run_times": {"this_property": ["Our DFT code, r²SCAN+U single point with Bader charges (30 atoms, 147 k-points, spin-polarised): 2.7 min on 16 vCPUs (AMD EPYC)."]}}